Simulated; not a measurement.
{"formula": "Rb2ThCl8", "space_group": "C2/m", "property": "electric field gradients and quadrupole couplings", "method": {"name": "r²SCAN+rVV10", "program": "dft", "known_error": "In our tests on 74 crystals, 83 quadrupole couplings of various elements lay typically 10% from the measured ones, and within 25% four times in five, though small ones can be far off."}, "notes": ["The gradients are for atoms at rest. Vzz is the tensor's principal value of largest size. A coupling is the size of eQVzz/h, for the isotope's tabulated quadrupole moment Q (Stone, IAEA, INDC(NDS)-0833, 2021). A site's number counts its element's sites in the structure's order.", "Spin–orbit coupling is left out, which can move the gradients at and beside Th. In our tests it moved some heavy elements' by next to nothing, and Bi's in Bi₂Se₃ by over half.", "We haven't compared a gradient at Th with measurement, so the known error doesn't cover it.", "The remaining notes are on the crystal's structure and ground state.", "The gap of a halide in r²SCAN+rVV10 is typically 25 to 35% too narrow, by our tests."], "caution": "Some of these results are doubtful; see the notes after them.", "structure": {"cell": {"a": 10.344, "b": 9.219, "c": 8.367, "beta": 112.86}, "sites": [["Rb", "4i", 0.2398, 0, 0.6218], ["Th", "2a", 0, 0, 0], ["Cl", "4i", 0.2634, 0, 1.0122], ["Cl", "4i", 0.4291, 0, 0.3733], ["Cl", "8j", 0.0706, 0.1938, 0.2618]], "relaxed_in": "r²SCAN+rVV10", "starting_structure": "a calculated one from the Alexandria database"}, "values": {"sites": {"Rb": {"Vzz_1e21_V_per_m2": -3.28, "asymmetry": 0.88, "isotope": "87Rb", "quadrupole_coupling_size_MHz": 10.6, "highest_NQR_line_MHz": 5.94}, "Th": {"Vzz_1e21_V_per_m2": 15.9, "asymmetry": 0.66, "isotope": "229Th", "quadrupole_coupling_size_MHz": 1198, "highest_NQR_line_MHz": 335}, "Cl1": {"Vzz_1e21_V_per_m2": -3.8, "asymmetry": 0.55, "Vzz_axis": "along b", "isotope": "35Cl", "quadrupole_coupling_size_MHz": 7.5, "highest_NQR_line_MHz": 3.93}, "Cl2": {"Vzz_1e21_V_per_m2": 52.0, "asymmetry": 0.07, "Vzz_axis": "towards a neighbouring Cl", "isotope": "35Cl", "quadrupole_coupling_size_MHz": 103, "highest_NQR_line_MHz": 51.4}, "Cl3": {"Vzz_1e21_V_per_m2": 3.01, "asymmetry": 0.69, "Vzz_axis": "towards a neighbouring Th", "isotope": "35Cl", "quadrupole_coupling_size_MHz": 5.95, "highest_NQR_line_MHz": 3.2}}}, "ground_state": {"method": "r²SCAN+rVV10", "program": "dft", "energy_above_hull_meV_per_atom": 73, "magnetic_order": "none"}, "notes_on_the_results": {"notes": ["By Löwdin's projections, Cl1's p orbital along the axis of Vzz holds 1.88 electrons, and the two across it 1.79 each on average; Cl2's p orbital along the axis of Vzz holds 1.11 electrons, and the two across it 1.98 each on average; Cl3's p orbital along the axis of Vzz holds 1.78 electrons, and the two across it 1.87 each on average. These counts move charge from anions to cations, so they compare only between sites with like neighbours, and to about 0.03 electron. In our tests such counts followed large changes of a gradient, but not always those of about 10%.", "Where the asymmetry is near 1, Vzz's sign and axis say little.", "The remaining notes are on the crystal's structure and ground state.", "The crystal's relaxation moved far from the starting structure."]}, "run_times": {"this_property": ["r²SCAN+rVV10 single point with electric field gradients (11 atoms, 96 k-points): 12 s on 16 vCPUs (Intel Xeon).", "r²SCAN+rVV10 single point (11 atoms, 96 k-points): 11 s on 16 vCPUs (Intel Xeon).", "Together these used 6.1 vCPU-minutes."]}}